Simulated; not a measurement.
{"formula": "BaCo(SO4)2", "space_group": "P-1", "property": "phonon spectrum", "method": {"name": "harmonic phonons by finite displacements in r²SCAN+U", "program": "The DFT code for the forces and phonopy 4.13 for the interpolation, with our own scripts for the force constants and sums", "known_error": "In our tests of r²SCAN on magnetic insulators, mostly with a U, the highest optical frequency at Γ, without any longitudinal shift, was typically 1% from the measured one and at worst 35% (17 crystals), and the entropy, which lacks the spins' part, up to 22% too low (4)."}, "notes": ["The force constants are from frozen waves at 8 distinct wavevectors, on a superlattice that is at least 9 Å across. One 10.5 Å across wasn't run, since it might have passed our limits on one calculation's memory, time or number of runs.", "The LO–TO splitting is from Born charges and ε∞ found by perturbation theory with PBEsol+U, on the crystal as relaxed in PBEsol+U, with a U of 3.32 eV on Co, so the longitudinal modes and the highest frequency are less sure than the rest.", "The optical frequencies at Γ are without the shift of the longitudinal modes.", "On a superlattice under 10 Å across the displacements may be off by 5% or more, since it has few of the long waves on which they rest.", "The sums over the modes are given whether or not the crystal survives to each temperature, and leave out anharmonicity, thermal expansion and the spins' part.", "An instability between the calculated wavevectors could be missed, as could a weak one to a uniform strain.", "The Debye temperature is that of a Debye spectrum with the same mean frequency, and can lie far from the usual one, which rests on the sound waves.", "The dispersion's lines are in the reciprocal axes of the conventional cell, and run from Γ up to the wave that doubles the primitive cell. A point with * is interpolated, which is least sure for the lowest branches, and can make a real mode imaginary. At ζ = 0 the longitudinal modes have their shift for that direction. On a superlattice under 10 Å across, a low mode with * can be off by half or more, as one was in our test of HfVGe.", "Wavevectors q are in the reciprocal axes of the conventional cell.", "The remaining notes are on the crystal's structure and ground state.", "The crystal's structure is within 0.1 Å of space group C2/m.", "In our tests on oxides, the gap in r²SCAN with a U missed measured ones by 0.5 eV on average, and was about as often too wide as too narrow.", "r²SCAN+U can choose the wrong magnetic order, or give one to a crystal that really has none.", "With a U, an order of the d orbitals can distort a crystal far more than it really does."], "caution": "Some of these results are doubtful; see the notes after them.", "structure": {"cell": {"a": 4.86, "b": 4.881, "c": 7.813, "alpha": 85.57, "beta": 85.09, "gamma": 65.11}, "sites": [["Ba", "1a", 0, 0, 0], ["Co", "1b", 0, 0, 0.5], ["S", "2i", 0.3742, 0.3754, 0.2905], ["O", "2i", 0.2396, 0.7107, 0.301], ["O", "2i", 0.2464, 0.2435, 0.4308], ["O", "2i", 0.2909, 0.7442, 0.6984], ["O", "2i", 0.3183, 0.3111, 0.1167]], "relaxed_in": "r²SCAN+U (U = 2.3 eV on Co)", "starting_structure": "a calculated one, made by putting other elements into a structure from the Materials Project or the Crystallography Open Database and relaxing it with the learned potential PET-OMat"}, "values": {"has_imaginary_modes": false, "highest_frequency_cm-1": 1269, "optical_frequencies_at_gamma_cm-1": [53, 66, 94, 100, 133, 139, 140, 150, 184, 187, 211, 221, 233, 285, 310, 435, 440, 478, 481, 584, 588, 598, 598, 656, 667, 994, 999, 1043, 1051, 1064, 1085, 1185, 1220], "highest_longitudinal_frequency_at_gamma_cm-1": 1269, "frequencies_at_zone_boundary_cm-1": {"q = (1/2, 1/2, 1/2)": [26, 77, 79, 88, 117, 133, 134, 137, 141, 156, 165, 171, 198, 204, 227, 230, 237, 295, 425, 451, 466, 496, 588, 591, 594, 601, 656, 673, 994, 997, 1048, 1067, 1081, 1107, 1229, 1234], "q = (0, 0, 1/2)": [30, 46, 51, 60, 84, 96, 98, 106, 126, 143, 171, 179, 186, 215, 219, 241, 286, 337, 433, 443, 479, 481, 586, 588, 598, 598, 666, 676, 997, 999, 1041, 1062, 1082, 1089, 1220, 1240], "q = (1/2, 1/2, 0)": [39, 60, 85, 93, 117, 118, 130, 131, 151, 159, 170, 177, 198, 205, 229, 232, 237, 290, 436, 438, 469, 494, 589, 591, 594, 601, 665, 665, 993, 997, 1050, 1066, 1091, 1096, 1224, 1246], "q = (0, 1/2, 0)": [42, 56, 76, 91, 102, 117, 118, 148, 161, 165, 186, 199, 206, 215, 217, 238, 249, 299, 429, 431, 483, 497, 582, 590, 606, 606, 654, 665, 991, 993, 1068, 1070, 1083, 1124, 1198, 1238], "q = (1/2, 0, 0)": [42, 56, 76, 94, 102, 115, 120, 146, 164, 165, 180, 201, 206, 216, 220, 240, 250, 293, 433, 433, 483, 497, 581, 590, 605, 607, 653, 665, 990, 992, 1054, 1062, 1093, 1125, 1200, 1237], "q = (0, 1/2, 1/2)": [56, 62, 81, 91, 103, 115, 130, 142, 160, 162, 174, 199, 202, 212, 220, 238, 249, 300, 429, 431, 488, 493, 581, 590, 601, 610, 657, 663, 990, 993, 1062, 1075, 1105, 1107, 1194, 1236], "q = (1/2, 0, 1/2)": [57, 64, 82, 92, 105, 114, 132, 140, 161, 161, 169, 198, 206, 212, 222, 240, 250, 294, 433, 434, 488, 494, 581, 590, 602, 610, 656, 664, 989, 993, 1051, 1065, 1110, 1117, 1196, 1233]}, "dispersion_cm-1": {"(ζ, 0, 0)": {"ζ = 0": [0, 0, 0, 60, 74, 94, 100, 136, 139, 140, 149, 187, 196, 221, 233, 260, 285, 313, 435, 441, 478, 481, 586, 588, 598, 606, 657, 667, 994, 999, 1043, 1052, 1085, 1133, 1220, 1222], "ζ = 1/4*": [33, 41, 74, 75, 104, 115, 121, 126, 138, 156, 159, 189, 201, 215, 235, 244, 270, 301, 434, 437, 481, 489, 582, 590, 600, 608, 655, 666, 991, 996, 1050, 1060, 1088, 1129, 1205, 1233], "ζ = 1/2": [42, 56, 76, 94, 102, 115, 120, 146, 164, 165, 180, 201, 206, 216, 220, 240, 250, 293, 433, 433, 483, 497, 581, 590, 605, 607, 653, 665, 990, 992, 1054, 1062, 1093, 1125, 1200, 1237]}, "(0, ζ, 0)": {"ζ = 0": [0, 0, 0, 64, 77, 94, 100, 134, 139, 140, 149, 186, 198, 217, 221, 271, 285, 316, 435, 441, 478, 481, 586, 588, 598, 605, 657, 667, 995, 999, 1043, 1059, 1085, 1131, 1220, 1220], "ζ = 1/4*": [36, 50, 75, 76, 103, 110, 123, 127, 135, 149, 161, 188, 201, 214, 228, 252, 272, 305, 433, 436, 480, 490, 582, 590, 601, 605, 655, 666, 992, 996, 1056, 1070, 1081, 1128, 1203, 1234], "ζ = 1/2": [42, 56, 76, 91, 102, 117, 118, 148, 161, 165, 186, 199, 206, 215, 217, 238, 249, 299, 429, 431, 483, 497, 582, 590, 606, 606, 654, 665, 991, 993, 1068, 1070, 1083, 1124, 1198, 1238]}, "(0, 0, ζ)": {"ζ = 0": [0, 0, 0, 53, 66, 94, 100, 139, 140, 149, 150, 184, 195, 212, 221, 241, 285, 335, 435, 441, 478, 481, 586, 588, 598, 599, 667, 673, 996, 999, 1043, 1059, 1085, 1086, 1220, 1235], "ζ = 1/4*": [24, 28, 53, 55, 62, 87, 102, 129, 132, 145, 161, 184, 190, 213, 220, 241, 286, 336, 434, 442, 478, 481, 586, 588, 598, 598, 666, 675, 997, 999, 1042, 1060, 1083, 1088, 1220, 1238], "ζ = 1/2": [30, 46, 51, 60, 84, 96, 98, 106, 126, 143, 171, 179, 186, 215, 219, 241, 286, 337, 433, 443, 479, 481, 586, 588, 598, 598, 666, 676, 997, 999, 1041, 1062, 1082, 1089, 1220, 1240]}}, "density_of_states": {"bin_width_cm-1": 100, "percent_of_modes": [12, 22, 15, 1, 11, 7, 10, 0, 0, 6, 8, 3, 5]}, "mean_frequency_cm-1": 476, "mean_frequency_by_element_cm-1": {"Ba": 89, "Co": 200, "S": 687, "O": 506}, "debye_temperature_of_the_mean_frequency_K": 913, "widest_gap_cm-1": 311, "branch_groups": [{"branches": 18, "range_cm-1": [0, 339], "kinetic_energy_percent": {"O": 56, "Ba": 17, "Co": 16, "S": 11}}, {"branches": 2, "range_cm-1": [425, 451], "kinetic_energy_percent": {"O": 99}}, {"branches": 2, "range_cm-1": [466, 498], "kinetic_energy_percent": {"O": 99}}, {"branches": 4, "range_cm-1": [578, 611], "kinetic_energy_percent": {"O": 76, "S": 24}}, {"branches": 2, "range_cm-1": [653, 677], "kinetic_energy_percent": {"O": 78, "S": 21}}, {"branches": 2, "range_cm-1": [988, 1000], "kinetic_energy_percent": {"O": 97}}, {"branches": 4, "range_cm-1": [1041, 1173], "kinetic_energy_percent": {"O": 56, "S": 44}}, {"branches": 2, "range_cm-1": [1185, 1269], "kinetic_energy_percent": {"O": 59, "S": 41}}], "zero_point_energy_meV_per_atom": 88.5, "vibrational_free_energy_meV_per_atom": {"50 K": 88, "100 K": 86, "200 K": 75, "298 K": 58, "600 K": -27, "1000 K": -191}, "vibrational_entropy_J_per_K_mol_atoms": {"50 K": 2.2, "100 K": 6.5, "200 K": 14.0, "298 K": 20.0, "600 K": 33.4, "1000 K": 44.9}, "isochoric_heat_capacity_J_per_K_mol_atoms": {"50 K": 4.0, "100 K": 8.4, "200 K": 13.4, "298 K": 16.6, "600 K": 21.5, "1000 K": 23.5}, "isochoric_specific_heat_at_298_K_J_per_g_K": 0.512, "mean_on_site_force_constant_N_per_m": {"Ba": 87, "Co": 173, "S": 1234, "O": 362}, "rms_displacement_along_one_axis_at_298_K_Å": {"Ba": 0.121, "Co": 0.099, "S": 0.093, "O": 0.127}, "rms_displacement_along_one_axis_at_0_K_Å": {"Ba": 0.042, "Co": 0.044, "S": 0.043, "O": 0.065}, "rms_displacement_by_axis_at_298_K_Å": {"Ba": {"a": 0.129, "b": 0.133, "c": 0.096}, "Co": {"a": 0.106, "b": 0.098, "c": 0.093}, "S": {"a": 0.098, "b": 0.095, "c": 0.09}, "O": {"a": 0.134, "b": 0.133, "c": 0.117}}}, "ground_state": {"method": "r²SCAN+U", "program": "dft", "energy_above_hull_meV_per_atom": 19, "magnetic_order": "antiferromagnetic"}, "notes_on_the_results": {"notes": ["The zone's boundary is listed only where a wave doubles the cell. The softest mode there has 71% of its kinetic energy on Ba and 27% on O. Ba moves furthest.", "The forces are those of its calculated antiferromagnetic order at 0 K.", "Its d or f orbitals are ordered, and how its modes split depends on which of their states the search found.", "The remaining notes are on the crystal's structure and ground state.", "The crystal's relaxation began in space group C2/m with 12 atoms in the primitive cell, and didn't keep that symmetry."]}, "run_times": {"this_property": ["r²SCAN+U single point, 178 runs (spin-polarised): from 16 s (24 atoms, 48 k-points) to 79 s (48 atoms, 24 k-points) on 16 vCPUs, summing to 2.0 h.", "PBEsol+U single point, 4 runs (24 atoms, spin-polarised): from 12 s (16 k-points, light settings) to 32 s (45 k-points) on 4 vCPUs (Intel Xeon), summing to 81 s.", "PBEsol+U single point (24 atoms, 128 k-points, spin-polarised): 4 s on one H100 GPU.", "PBEsol+U search for the lowest filling of the orbitals, 2 runs (24 atoms, 12 k-points, spin-polarised, light settings): 10 to 89 s each on 4 vCPUs.", "PBEsol+U relaxation (24 atoms, 45 k-points, spin-polarised, 6 steps): 5 s on one H100 GPU.", "PBEsol+U single point with band energies (24 atoms, 128 k-points, bands at 146 k-points, spin-polarised): 36 s on 16 vCPUs (AMD EPYC).", "PBEsol+U single point with band energies (24 atoms, 128 k-points, bands at 45 k-points, spin-polarised): 4 s on one H100 GPU.", "PBEsol+U DFPT permittivity and Born charges with their ground state (24 atoms, 45 k-points, spin-polarised): 57 s on one H100 GPU.", "phonopy, phonon spectrum and thermal properties from given force constants (12 atoms): 4 s on 4 vCPUs (AMD EPYC).", "phonopy, phonon density of states from given force constants (12 atoms): 3 s on 4 vCPUs (AMD EPYC).", "phonopy, phonon dispersion from given force constants (12 atoms): 2 s on 4 vCPUs (AMD EPYC).", "Together these used 33 vCPU-hours and 70 s of an H100."]}}